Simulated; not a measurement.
{"material": "amorphous SiO₂/largely crystalline HfO₂ with an oxide layer of 75% Y and 25% P", "family": "dipole layers between amorphous silica and largely crystalline hafnia", "design": {"dopant": "P", "codopant": "Y", "share": 75}, "added_cations_1e14_per_cm2": {"P": 1.81, "Y": 5.44}, "method": "Learned potentials made this structure. NEP89 quenched the two films, and PET-MAD relaxed them, and then, with every mass set to 25 u, melted the middle of the stack at 5000 K, held it at 3200 K for 4.5 ps, cooled it to 1400 K in 9 ps and then to 100 K, and relaxed it. r²SCAN at 500 eV (PAW, Γ point, dipole correction) then relaxed it for up to 12 steps, towards 0.12 eV/Å. Atoms tagged 0 stayed where the potentials put them, and those tagged 2 moved as one body. The undoped stacks' and crystalline oxides' values were calculated beforehand in the DFT code, with the same PAW files. A threshold shift is the vacuum step of a blank, which is the same stack with a layer of HfO₂, less this stack's. In trials with P alone, no chain of bonds joined the silica to the hafnia in 3 of 16 cells. The shift of such a cell is that of two separate faces with the oxide between them, and not of a bonded gate stack.", "check_against_measurements": "This method missed its check: for six elements, differences between mean shifts were 0.32 V off, where 0.25 was allowed and predicting no change gives 0.44. That supports a large change's direction, and not its size. The other quantities are unchecked. No measured shift was compared for P. Measured with Y alone, in other stacks: −0.14 V for 0.1 nm of its oxide, and −0.22 V for 0.7 nm (Zheng et al., IEEE Transactions on Electron Devices, 2022).", "limits": "There is no silicon channel, gate metal or fixed charge, and the layer was put at the interface by hand. The potentials have no explicit long-range electrostatics. PET-MAD's energies favour large dipoles more than r²SCAN's do, so it probably exaggerates differences between layers. The slab's free faces can set its gap. The melt's height is fixed by an assumed volume for each oxide, which the added thickness mostly repeats.", "note": "This is one small glass. Its step scatters from glass to glass by 0.6 to 1.2 V, depending on the layer, so only the mean of many is a prediction. A state's shares are as the DFT code divides it among the atoms, and another division would give other shares.", "zero_of_the_shifts": "The blank only adds HfO₂ to HfO₂, which should shift nothing, yet its vacuum step lies 0.26 ± 0.05 V from that of the stack with no layer, for an unknown cause. So the zero of these shifts is unsure by about that much, and those from the blank were mostly more negative than the measured ones.", "threshold_shift_of_all_cells_V": {"mean": -0.339, "standard_error": 0.076, "cells": 128, "mean_from_the_stack_with_no_layer": -0.074}, "r2SCAN": {"vacuum_step_hafnia_less_silica_eV": -2.055, "slab_gap_eV": 3.459, "highest_filled_state_shares": {"Si": 0.04, "O": 0.95, "Hf": 0.0, "Y": 0.01, "P": 0.0}, "lowest_empty_state_shares": {"Si": 0.0, "O": 0.46, "Hf": 0.53, "Y": 0.0, "P": 0.0}, "threshold_shift_V": 0.582, "largest_force_left_eV_per_angstrom": 0.393, "dopants": {"P": {"effective_coordination_number": 3.96, "oxygen_bond_angstrom": 1.54, "share_of_its_oxygens_on_Si": 0.0, "share_of_its_oxygens_on_Hf": 0.38}, "Y": {"effective_coordination_number": 5.14, "oxygen_bond_angstrom": 2.251, "share_of_its_oxygens_on_Si": 0.33, "share_of_its_oxygens_on_Hf": 0.52}}, "Si_O_Si_bridges": 44, "oxygens_on_one_Si": 9, "O_O_bonds": 0}, "structure_from_the_learned_potentials": {"cell_angstrom": [10.5, 10.5, 30.0], "elements": "Si Si O O O O O Si O O Si O O O Si O O O Si O O Si Si O O O O Si O O O O Si O Si O Si O Si O O O O O Si O Si Si Si O O Si Si O O O O O O Si O O O O O Si O Si Si O Si O O O O Hf O Hf Hf Hf O O O O O O Hf Hf Hf O O O Hf Hf Hf O O O O O Hf O O O O Hf Hf O O Hf O Hf O O O Hf Hf O O O Hf Hf O O Hf O Hf Hf O Hf O Hf O O O O O O O O O O O O O O Y O O P O O O O O Y Y P O Y O O Y Y O O", "tags": "0001110101000000110010010001101100011110110111111000000001011011000101102221221221121121121221121121222211112222121212121211112221221111111122221111111111111111111111", "positions_angstrom": [[7.484, 8.54, 6.427], [7.099, 0.85, 6.415], [1.597, 6.34, 6.084], [5.484, 9.377, 12.078], [4.026, 2.192, 13.453], [8.077, 10.076, 11.872], [4.735, 9.194, 9.093], [0.524, 7.228, 11.845], [6.748, 2.186, 5.549], [10.268, 0.764, 11.489], [2.865, 2.581, 6.552], [6.34, 3.605, 7.659], [8.898, 7.745, 6.473], [1.711, 3.65, 6.115], [1.023, 4.974, 6.726], [5.766, 0.5, 7.315], [4.183, 7.289, 17.599], [6.808, 0.183, 17.955], [5.43, 6.338, 6.19], [4.28, 2.982, 5.912], [6.122, 1.403, 12.151], [6.027, 9.98, 8.565], [9.657, 0.68, 8.245], [5.554, 6.384, 11.776], [5.428, 6.012, 7.805], [2.886, 7.628, 8.041], [1.308, 4.886, 8.328], [3.58, 5.642, 14.888], [1.316, 6.522, 10.598], [9.919, 5.189, 6.534], [6.58, 0.211, 9.894], [9.952, 3.144, 11.73], [6.574, 5.019, 8.442], [10.076, 2.051, 9.04], [5.82, 3.424, 6.118], [1.544, 3.443, 10.357], [6.501, 10.425, 11.497], [2.93, 4.454, 13.958], [9.464, 4.731, 11.609], [6.456, 7.503, 5.761], [1.78, 1.17, 10.192], [9.728, 5.036, 10.049], [7.07, 8.876, 7.975], [7.909, 4.898, 12.054], [4.864, 2.428, 12.052], [6.402, 4.65, 9.981], [6.367, 5.068, 11.539], [2.769, 2.874, 14.346], [9.468, 9.91, 10.984], [3.097, 2.569, 8.151], [2.08, 8.963, 5.955], [1.762, 10.338, 6.786], [2.645, 7.499, 6.437], [8.332, 1.097, 7.435], [2.472, 10.2, 8.229], [7.482, 9.965, 5.615], [10.321, 6.966, 8.485], [2.758, 8.681, 10.482], [4.007, 6.961, 5.747], [0.513, 5.802, 9.395], [1.362, 2.223, 14.041], [2.395, 1.121, 6.031], [9.38, 10.028, 9.377], [4.078, 2.472, 10.66], [0.201, 0.15, 7.115], [9.241, 6.435, 7.364], [7.943, 5.784, 8.055], [0.404, 2.148, 10.502], [3.154, 8.936, 8.963], [10.038, 8.453, 11.399], [2.706, 2.43, 9.739], [5.884, 4.93, 5.463], [5.641, 4.244, 22.521], [5.643, 7.744, 22.514], [8.168, 0.751, 22.715], [9.52, 1.578, 20.797], [8.165, 7.749, 22.712], [4.384, 0.744, 24.098], [2.854, 0.482, 20.2], [9.634, 4.247, 24.11], [2.914, 7.741, 22.705], [1.916, 9.193, 16.188], [4.373, 6.366, 20.241], [0.394, 0.757, 22.517], [7.91, 5.352, 18.415], [1.853, 5.997, 20.791], [4.386, 4.242, 24.104], [3.599, 3.01, 17.846], [7.978, 9.363, 19.048], [5.674, 2.496, 24.478], [3.164, 2.702, 15.918], [0.39, 4.244, 22.527], [9.634, 7.747, 24.099], [3.207, 9.042, 17.776], [0.945, 4.18, 20.365], [3.235, 2.49, 24.533], [1.533, 9.455, 20.903], [4.005, 1.816, 19.305], [0.426, 9.499, 24.461], [7.341, 3.837, 16.468], [1.802, 9.495, 22.994], [0.392, 7.743, 22.516], [2.918, 0.747, 22.708], [3.235, 9.492, 24.519], [9.493, 8.01, 19.334], [8.197, 4.672, 20.2], [3.174, 6.02, 18.823], [7.026, 6.108, 20.921], [8.484, 6.002, 24.532], [9.638, 0.748, 24.102], [5.645, 0.754, 22.519], [1.798, 2.494, 23.007], [6.635, 7.874, 18.696], [5.674, 9.495, 24.466], [1.534, 2.248, 20.873], [7.05, 5.997, 23.003], [8.56, 8.855, 15.361], [8.166, 4.248, 22.724], [9.853, 3.201, 19.691], [3.236, 5.997, 24.53], [5.602, 7.863, 20.406], [7.053, 9.499, 23.002], [7.786, 2.592, 20.91], [4.672, 10.018, 16.817], [1.638, 7.656, 14.983], [3.635, 7.084, 14.143], [4.383, 7.742, 24.093], [1.798, 5.992, 23.006], [8.487, 9.498, 24.53], [0.605, 7.669, 20.371], [0.425, 5.999, 24.478], [7.05, 2.498, 23.009], [4.612, 4.625, 18.064], [7.066, 9.384, 20.843], [8.483, 3.042, 14.536], [1.771, 7.581, 18.665], [2.12, 4.156, 18.691], [1.965, 0.197, 18.435], [9.452, 0.357, 19.341], [4.07, 9.364, 19.749], [8.486, 2.497, 24.537], [5.674, 5.996, 24.47], [0.426, 2.494, 24.481], [2.915, 4.243, 22.721], [5.622, 3.844, 12.421], [2.372, 6.015, 15.972], [9.933, 1.617, 13.56], [9.964, 5.651, 20.273], [10.214, 7.524, 15.367], [8.788, 3.444, 16.058], [7.734, 7.144, 16.126], [9.725, 4.626, 16.227], [1.529, 7.826, 12.952], [9.827, 10.385, 14.886], [10.204, 5.929, 12.462], [4.004, 7.867, 12.013], [6.11, 3.242, 14.767], [6.027, 0.228, 16.643], [5.051, 5.12, 15.366], [0.082, 0.326, 17.06], [9.412, 2.186, 16.689], [5.711, 1.674, 16.237], [6.165, 6.096, 17.227], [9.457, 6.532, 17.344], [6.848, 10.028, 15.526], [9.091, 9.259, 17.176]]}, "structure_after_r2SCAN": {"cell_angstrom": [10.5, 10.5, 30.0], "elements": "Si Si O O O O O Si O O Si O O O Si O O O Si O O Si Si O O O O Si O O O O Si O Si O Si O Si O O O O O Si O Si Si Si O O Si Si O O O O O O Si O O O O O Si O Si Si O Si O O O O Hf O Hf Hf Hf O O O O O O Hf Hf Hf O O O Hf Hf Hf O O O O O Hf O O O O Hf Hf O O Hf O Hf O O O Hf Hf O O O Hf Hf O O Hf O Hf Hf O Hf O Hf O O O O O O O O O O O O O O Y O O P O O O O O Y Y P O Y O O Y Y O O", "tags": "0001110101000000110010010001101100011110110111111000000001011011000101102221221221121121121221121121222211112222121212121211112221221111111122221111111111111111111111", "positions_angstrom": [[7.484, 8.54, 6.427], [7.099, 0.85, 6.415], [1.597, 6.34, 6.084], [5.47, 9.69, 12.09], [4.152, 2.115, 13.25], [8.122, 10.093, 11.829], [4.735, 9.194, 9.093], [0.597, 7.239, 11.843], [6.748, 2.186, 5.549], [10.329, 0.79, 11.482], [2.865, 2.581, 6.552], [6.34, 3.605, 7.659], [8.898, 7.745, 6.473], [1.711, 3.65, 6.115], [1.023, 4.974, 6.726], [5.766, 0.5, 7.315], [4.457, 7.627, 17.15], [7.224, 0.387, 17.302], [5.43, 6.338, 6.19], [4.28, 2.982, 5.912], [6.379, 1.674, 11.968], [6.027, 9.98, 8.565], [9.657, 0.68, 8.245], [5.853, 6.608, 11.706], [5.428, 6.012, 7.805], [2.886, 7.628, 8.041], [1.308, 4.886, 8.328], [3.868, 5.592, 14.722], [1.33, 6.51, 10.585], [9.919, 5.189, 6.534], [6.621, 0.249, 9.842], [10.048, 3.155, 11.738], [6.574, 5.019, 8.442], [10.076, 2.051, 9.04], [5.82, 3.424, 6.118], [1.586, 3.453, 10.342], [6.598, 10.601, 11.459], [3.12, 4.393, 13.916], [9.518, 4.726, 11.655], [6.456, 7.503, 5.761], [1.832, 1.183, 10.194], [9.719, 5.052, 10.087], [7.07, 8.876, 7.975], [7.936, 4.802, 12.132], [4.984, 2.532, 11.929], [6.457, 4.678, 9.982], [6.45, 5.174, 11.503], [3.08, 2.794, 14.292], [9.531, 9.935, 10.992], [3.097, 2.569, 8.151], [2.08, 8.963, 5.955], [1.762, 10.338, 6.786], [2.645, 7.499, 6.437], [8.332, 1.097, 7.435], [2.472, 10.2, 8.229], [7.482, 9.965, 5.615], [10.321, 6.966, 8.485], [2.766, 8.676, 10.483], [4.007, 6.961, 5.747], [0.505, 5.796, 9.395], [1.655, 2.103, 14.163], [2.395, 1.121, 6.031], [9.429, 10.023, 9.384], [4.171, 2.511, 10.552], [0.201, 0.15, 7.115], [9.241, 6.435, 7.364], [7.943, 5.784, 8.055], [0.446, 2.154, 10.478], [3.154, 8.936, 8.963], [10.115, 8.494, 11.459], [2.751, 2.445, 9.733], [5.884, 4.93, 5.463], [5.86, 4.515, 22.164], [5.863, 8.015, 22.158], [8.388, 1.022, 22.358], [9.668, 1.744, 20.474], [8.385, 8.02, 22.355], [4.604, 1.015, 23.741], [3.196, 0.766, 19.89], [9.854, 4.517, 23.753], [3.134, 8.012, 22.348], [2.241, 9.369, 15.898], [4.529, 6.74, 19.746], [0.613, 1.028, 22.16], [7.896, 5.42, 18.136], [1.994, 6.262, 20.481], [4.605, 4.513, 23.747], [3.776, 3.268, 17.684], [8.224, 9.633, 18.641], [5.894, 2.767, 24.121], [3.662, 2.661, 15.812], [0.61, 4.515, 22.17], [9.854, 8.018, 23.742], [3.654, 9.425, 17.402], [1.146, 4.435, 20.014], [3.454, 2.761, 24.176], [1.817, 9.755, 20.553], [4.366, 2.136, 19.119], [0.646, 9.77, 24.104], [7.77, 3.612, 16.321], [2.022, 9.766, 22.637], [0.612, 8.014, 22.16], [3.138, 1.018, 22.351], [3.455, 9.763, 24.162], [9.716, 8.344, 19.196], [8.362, 4.81, 19.869], [3.349, 6.327, 18.295], [7.253, 6.369, 20.573], [8.704, 6.273, 24.175], [9.857, 1.019, 23.745], [5.865, 1.025, 22.162], [2.018, 2.765, 22.65], [6.935, 8.089, 18.306], [5.894, 9.766, 24.109], [1.849, 2.545, 20.531], [7.27, 6.268, 22.647], [8.965, 8.669, 15.053], [8.386, 4.518, 22.367], [10.034, 3.382, 19.477], [3.456, 6.268, 24.173], [5.946, 8.023, 20.052], [7.273, 9.77, 22.645], [7.927, 2.795, 20.567], [5.026, 10.337, 16.292], [1.979, 7.678, 14.91], [3.829, 7.014, 13.938], [4.603, 8.012, 23.737], [2.018, 6.262, 22.649], [8.707, 9.769, 24.173], [0.921, 8.004, 20.016], [0.644, 6.27, 24.121], [7.27, 2.769, 22.652], [4.818, 4.868, 17.749], [7.307, 9.661, 20.458], [9.054, 3.477, 14.306], [2.007, 7.901, 18.278], [2.289, 4.459, 18.36], [2.352, 0.531, 18.09], [9.684, 0.601, 18.968], [4.394, 9.675, 19.363], [8.706, 2.768, 24.181], [5.894, 6.267, 24.113], [0.646, 2.765, 24.124], [3.134, 4.514, 22.364], [5.548, 4.036, 12.322], [2.791, 6.014, 15.934], [10.216, 1.67, 13.586], [10.15, 5.832, 19.589], [10.63, 7.388, 15.402], [9.237, 3.485, 15.895], [8.085, 6.994, 15.795], [10.107, 4.603, 16.409], [1.627, 7.805, 12.941], [10.173, 10.225, 14.578], [10.219, 5.973, 12.476], [4.205, 8.014, 11.914], [6.73, 3.486, 14.387], [6.487, 0.242, 15.964], [5.397, 5.171, 15.084], [0.479, 0.254, 16.688], [9.91, 2.112, 16.149], [6.474, 1.518, 15.146], [6.348, 6.337, 16.874], [9.646, 6.575, 17.335], [7.158, 9.625, 15.12], [9.386, 9.215, 16.878]]}, "run_times": ["melt and quench of 2 cells with the learned potential PET-MAD, 64 runs (166 atoms): 2,109 to 5,119 s each on 4 vCPUs (AMD EPYC, Intel Xeon).", "r²SCAN relaxation, 128 runs (166 atoms): 110 to 1,414 s each on 16 vCPUs (AMD EPYC, Intel Xeon).", "HSE06 single point, 4 runs (166 atoms): 738 to 1,141 s each on 16 vCPUs (Intel Xeon)."]}